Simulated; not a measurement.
{"formula": "Sc4ZrN4", "space_group": "I4/m", "property": "optical response and colour of a metal", "method": {"name": "r²SCAN", "program": "dft", "known_error": "In our tests on 21 metals, its reflectance near 633 nm missed the measured one by 4 percentage points in the median, but by 19 to 28 in copper, TiN and AuAl₂, and in an earlier test by 38 in VN."}, "notes": ["The spectrum is that of independent particles, without local fields or spin–orbit coupling. The free electrons' damping isn't calculated, but taken as 0.1 eV. The transitions between bands are smeared by 0.1 eV, and their lifetimes, which would smooth peaks and dips, are left out.", "A reflectance is a flat surface's at normal incidence, and the colour is that of its mirror reflection in daylight. They and ε are means over polarisations. The film is free-standing and has that mean ε, and the sunlight is AM1.5G. The sphere is far smaller than the wavelength, and a value for a range is a mean over photon energy. The dip is the lowest clear local minimum from 390 to 750 nm, and its place is only rough.", "The lowest plasmon is taken as the first energy at which ε₁ rises through zero with an ε₂ under 2, or under 5 if that zero is sharp. The strongest peak of energy loss can lie far higher. Over 8 eV ε₁ often grazes zero, so the plasmon can be many eV wide, and another zero could have counted. Its energy hasn't been tested against measurement."], "structure": {"cell": {"a": 7.193, "c": 4.499}, "sites": [["Sc", "8h", 0.1865, 0.3908, 0], ["Zr", "2a", 0, 0, 0], ["N", "8h", 0.0983, 0.7033, 0]], "relaxed_in": "r²SCAN", "starting_structure": "a calculated one from the Alexandria database"}, "values": {"unscreened_plasma_energy_of_free_electrons_eV": 3.33, "least_unscreened_plasma_energy_over_polarisations_eV": 2.57, "polarisation_of_plasmon_and_onset": "across c", "lowest_plasmon_eV": 13.89, "interband_onset_eV": null, "reflectance_percent": {"450 nm": 19, "550 nm": 27, "633 nm": 43, "650 nm": 44}, "permittivity_at_633_nm": {"ε1": -2.4, "ε2": 7.0}, "dip_in_reflectance": {"wavelength_nm": 460, "reflectance_percent": 19}, "interband_ε2": {"0.5 eV": 35, "0.75 eV": 18, "1 eV": 14, "1.25 eV": 13, "1.5 eV": 18, "2 eV": 6.3, "3 eV": 4.5, "5 eV": 5.3}, "plasmonic_quality_−ε1/ε2_at_633_nm": 0.34, "colour_CIELAB": {"L*": 61, "a*": 12, "b*": 15, "C*": 19}, "sunlight_absorbed_by_an_opaque_piece_percent": 54, "daylight_through_a_10_nm_film_percent": 62, "width_of_hyperbolic_range_eV": 0.0, "absorption_of_a_small_sphere_in_water_um2_per_um3": {"400 to 700 nm": 23, "700 to 1350 nm": 11}, "mean_interband_ε2_from_800_to_2500_nm": 17}, "ground_state": {"method": "r²SCAN", "program": "dft", "energy_above_hull_meV_per_atom": 52, "magnetic_order": "none"}, "notes_on_the_results": {"notes": ["The free electrons' plasma energy is 3.33 eV (3.6 across c and 2.6 along c). The plasmon is given for light polarised across c, where the crystal conducts best. That polarisation's ε₁ first rises through zero at 2.09 eV, but with an ε₂ of 3.8 that is too damped to count as a plasmon. With such a loss a zero counts only if its width is under a fifth of its energy, and this one's width is 0.67 eV. The lowest zero that is sharp, or has little loss, is the plasmon at 13.89 eV.", "Up to 8 eV, the mean ε₂ of the transitions between bands has local peaks of 19 at 1.5 eV and 6.8 at 3.8 eV. For light polarised across c, the ε₂ of the transitions between bands is already over 1 at 0.3 eV, the lowest energy that is looked at, so no onset is given. A clear window, in which it stays under 1 just above the plasmon, is looked for only where the plasmon lies under 5 eV.", "At 633 nm, by axis, ε is −1.1 + 4.8i across c and −4.9 + 11i along c. Depending on the polarisation, it reflects 36% across c and 55% along c, a contrast of 19 points.", "Between 0.5 and 5 eV, a small sphere of it in water absorbs with its most prominent peak at 2.04 eV, where its cross-section for each volume is 31 μm² per μm³ and ε is −0.55 + 4.2i for the polarisation that absorbs most. The sphere's plasmon needs ε₁ near −3.5 and a small ε₂.", "From 0.71 eV to 1.54 eV, ε₁ is negative for one polarisation and positive for another, and that is the widest of several such stretches. But to count as hyperbolic it has to be larger in size than ε₂ in both, and no such range is 0.05 eV wide. Within that stretch it comes nearest at 1.40 eV, where ε is −8.9 + 10i across c and 28 + 30i along c."]}, "run_times": {"this_property": ["r²SCAN single point with independent-particle optics (9 atoms, 500 k-points, 63 empty bands): 9.2 min on 4 vCPUs (AMD EPYC)."]}}